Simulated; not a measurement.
{"formula": "BaLa2FeN4", "space_group": "Cmcm", "property": "electric field gradients and quadrupole couplings", "method": {"name": "r²SCAN", "program": "dft", "known_error": "In our tests on 74 crystals, none a known magnet or with a U, 83 quadrupole couplings lay typically 10% from the measured ones, but small ones can be far off, and in four salts with nearly degenerate d orbitals Fe's Mössbauer splittings were mostly 1.6 to 3 times too large."}, "notes": ["The gradients are for atoms at rest. Vzz is the tensor's principal value of largest size. A coupling is the size of eQVzz/h, for the isotope's tabulated quadrupole moment Q (Stone, IAEA, INDC(NDS)-0833, 2021). A site's number counts its element's sites in the structure's order.", "The gradients are those of the magnetic state, whose order, uneven filling of the orbitals or slight distortion can give a site a gradient or an asymmetry that the structure's symmetry forbids. Where it makes a site's atoms differ, the largest is given. An NQR line leaves out the hyperfine field of that order, which would split it.", "The remaining notes are on the crystal's structure and ground state.", "r²SCAN can give a metal moments that are too large, or that the real one lacks, and can choose the wrong order."], "caution": "Some of these results are doubtful; see the notes after them.", "structure": {"cell": {"a": 3.634, "b": 12.585, "c": 12.406}, "sites": [["Ba", "4c", 0, 0.102, 0.25], ["La", "8f", 0, 0.369, 0.045], ["Fe", "4c", 0, 0.8168, 0.25], ["N", "4a", 0, 0, 0], ["N", "4c", 0, 0.3781, 0.25], ["N", "8f", 0, 0.2594, 0.6258]], "relaxed_in": "r²SCAN", "starting_structure": "a calculated one from the Alexandria database"}, "values": {"sites": {"Ba": {"Vzz_1e21_V_per_m2": 13.4, "asymmetry": 0.0, "isotope": "137Ba", "quadrupole_coupling_size_MHz": 76.4, "highest_NQR_line_MHz": 38.2}, "La": {"Vzz_1e21_V_per_m2": 5.55, "asymmetry": 0.1, "isotope": "139La", "quadrupole_coupling_size_MHz": 27.7, "highest_NQR_line_MHz": 5.92}, "Fe": {"Vzz_1e21_V_per_m2": -5.09, "asymmetry": 0.38}, "N1": {"Vzz_1e21_V_per_m2": 4.91, "asymmetry": 0.07, "Vzz_axis": "at 87° to its shortest bond (to La)", "isotope": "14N", "quadrupole_coupling_size_MHz": 2.43, "highest_NQR_line_MHz": 1.86}, "N2": {"Vzz_1e21_V_per_m2": -4.0, "asymmetry": 0.06, "Vzz_axis": "along c", "isotope": "14N", "quadrupole_coupling_size_MHz": 1.98, "highest_NQR_line_MHz": 1.51}, "N3": {"Vzz_1e21_V_per_m2": 1.9, "asymmetry": 0.67, "Vzz_axis": "at 41° to its shortest bond (to Fe)", "isotope": "14N", "quadrupole_coupling_size_MHz": 0.939, "highest_NQR_line_MHz": 0.861}}}, "ground_state": {"method": "r²SCAN", "program": "dft", "energy_above_hull_meV_per_atom": 86, "magnetic_order": "antiferromagnetic"}, "notes_on_the_results": {"notes": ["By Löwdin's projections, N1's p orbital along the axis of Vzz holds 1.30 electrons, and the two across it 1.42 each on average; N2's p orbital along the axis of Vzz holds 1.45 electrons, and the two across it 1.36 each on average; N3's p orbital along the axis of Vzz holds 1.32 electrons, and the two across it 1.41 each on average. These counts move charge from anions to cations, so they compare only between sites with like neighbours, and to about 0.03 electron. In our tests an imbalance of under 0.2 electron followed the gradient poorly.", "At Ba, La and Fe, a coarser mesh of k-points may change the gradient by up to a quarter, or by 0.04 × 10²¹ V/m² where it is small.", "The remaining notes are on the crystal's structure and ground state.", "The ground state's bands, in r²SCAN, touch or overlap only slightly, and that functional can close a real gap."]}, "run_times": {"this_property": ["r²SCAN single point with electric field gradients, 2 runs (32 atoms, spin-polarised): 61 s (100 k-points) and 1.9 min (180 k-points) on 16 vCPUs (AMD EPYC).", "r²SCAN single point (32 atoms, 168 k-points, spin-polarised): 1.8 min on 16 vCPUs (AMD EPYC).", "Together these used 75 vCPU-minutes."]}}